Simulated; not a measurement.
{"formula": "Np(HF2)F4", "space_group": "C2/m", "property": "electric field gradients and quadrupole couplings", "method": {"name": "r²SCAN+rVV10", "program": "dft", "known_error": "In our tests on 74 crystals, none a known magnet or with a U, 83 quadrupole couplings lay typically 10% from the measured ones, but small ones can be far off, and in four salts with nearly degenerate d orbitals Fe's Mössbauer splittings were mostly 1.6 to 3 times too large."}, "notes": ["The gradients are for atoms at rest. Vzz is the tensor's principal value of largest size. A coupling is the size of eQVzz/h, for the isotope's tabulated quadrupole moment Q (Stone, IAEA, INDC(NDS)-0833, 2021). A site's number counts its element's sites in the structure's order.", "Spin–orbit coupling is left out, which can move the gradients at and beside Np. In our tests it moved some heavy elements' by next to nothing, and Bi's in Bi₂Se₃ by over half.", "The gradients are those of the magnetic state, whose order, uneven filling of the orbitals or slight distortion can give a site a gradient or an asymmetry that the structure's symmetry forbids. Where it makes a site's atoms differ, the largest is given. An NQR line leaves out the hyperfine field of that order, which would split it.", "Our tests had no ²H.", "The remaining notes are on the crystal's structure and ground state.", "A partly filled 5f shell has several states in r²SCAN, and a calculation can end in one that is up to 0.1 eV per atom above the lowest, with another gap and another ranking of the magnetic orders.", "The ground state's moments on neptunium are the spins alone, without the orbital moments that spin–orbit coupling brings. The real moments on neptunium, and their order, may be quite different, or they may vanish.", "r²SCAN puts the filled 5f levels of neptunium too high and the empty ones too low, so the real gap may be much wider than r²SCAN's, as it was by 1.5 to 2 eV in our tests of three dioxides.", "r²SCAN+rVV10 can choose the wrong magnetic order, or give one to a crystal that really has none."], "caution": "The crystal's structure or ground state is in some doubt; see the notes after the results.", "structure": {"cell": {"a": 5.121, "b": 8.593, "c": 4.85, "beta": 97.55}, "sites": [["Np", "2a", 0, 0, 0], ["H", "2d", 0, 0.5, 0.5], ["F", "4i", 0.3818, 0, 0.2849], ["F", "8j", 0.1397, 0.1651, 0.7668]], "relaxed_in": "r²SCAN+rVV10", "starting_structure": "a calculated one from the Alexandria database"}, "values": {"sites": {"Np": {"Vzz_1e21_V_per_m2": null}, "H": {"Vzz_1e21_V_per_m2": 1.07, "asymmetry": 0.07, "Vzz_axis": "towards a neighbouring F", "isotope": "2H", "quadrupole_coupling_size_MHz": 0.074, "highest_NQR_line_MHz": 0.057}, "F1": {"Vzz_1e21_V_per_m2": 13.4, "asymmetry": 0.11}, "F2": {"Vzz_1e21_V_per_m2": 6.02, "asymmetry": 0.46}}}, "ground_state": {"method": "r²SCAN+rVV10", "program": "dft", "energy_above_hull_meV_per_atom": 44, "magnetic_order": "ferromagnetic", "kind_of_order_is_decided_in_this_method": false}, "notes_on_the_results": {"notes": ["In 10²¹ V/m², Vzz comes out as +24.4 (asymmetry 0.45) at Np. That isn't given as a value, since the f shell may be partly filled, and this calculation can't be relied on for which of its orbitals are filled.", "The remaining notes are on the crystal's structure and ground state.", "The magnetic order is undecided, since the lowest states are too close to rank with confidence."]}, "run_times": {"this_property": ["r²SCAN+rVV10 single point with electric field gradients (8 atoms, 8×8×8 k-mesh, spin-polarised): 27 s on 16 vCPUs (AMD EPYC)."]}}